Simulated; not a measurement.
{"formula": "PdCuAu2", "space_group": "P4/mmm", "property": "relaxed structure and formation energy", "method": {"name": "r²SCAN", "program": "our DFT code", "known_error": "On alloys and other crystals with few anions or none in our tests, it missed measured formation enthalpies by 0.05 eV per atom and volumes by 1.5% on average. Its competing phases and elements may have used any of our builds. Put on one zero, their energies agreed within 0.13 meV per atom in nine of ten, but about one magnetic run in fifty ended in another state."}, "notes": ["A learned potential took the relaxation's first steps, and DFT finished it. No distortion of lower symmetry was looked for, except any that an order of spins or orbitals brings, so the crystal may be unstable against one.", "The values with spin–orbit coupling rest on a further run, with no atom moved. All the others leave it out. In our tests on six compounds, our DFT code and VASP differed by 0.01 eV per atom on average in the coupling's effect on the formation energy.", "The hull is built from a list of measured and predicted phases of these elements, in the same method. Most of those were relaxed by a learned potential and then loosely by DFT, which in a few left the potential's cell as it was.", "In our tests the cohesive energies of 22 transition metals missed by 0.4 eV per atom on average, and a compound carries its elements' errors in proportion.", "The states at the Fermi level are averaged over about 0.1 eV.", "The formation energy is relative to fcc Pd (ferromagnetic in r²SCAN, unlike the real metal; the moments lower that metal by about 10 meV per Pd atom), fcc Cu and fcc Au."], "caution": "Some of these results are doubtful; see the notes after them.", "structure": {"cell": {"a": 3.959, "c": 3.941}, "sites": [["Pd", "1a", 0, 0, 0], ["Cu", "1c", 0.5, 0.5, 0], ["Au", "2e", 0, 0.5, 0.5]], "relaxed_in": "r²SCAN", "before_relaxation": {"source": "a calculated one from the Alexandria database", "space_group": "P4/mmm", "cell": {"a": 4.003, "c": 3.998}, "sites": [["Pd", "1a", 0, 0, 0], ["Cu", "1c", 0.5, 0.5, 0], ["Au", "2e", 0, 0.5, 0.5]]}}, "values": {"formation_energy_eV_per_atom": -0.103, "energy_above_hull_meV_per_atom": 14, "cohesive_energy_eV_per_atom": 3.81, "band_gap_eV": 0.0, "states_at_fermi_level_per_eV_per_atom": 0.3, "unenhanced_sommerfeld_coefficient_mJ_per_K2_per_mol_of_atoms": 0.72, "density_g_per_cm3": 15.16, "volume_Å3_per_atom": 15.44, "magnetic_order": "none", "formation_energy_with_spin_orbit_eV_per_atom": -0.115, "band_gap_with_spin_orbit_eV": 0.0, "states_at_fermi_level_with_spin_orbit_per_eV_per_atom": 0.3, "dimensions_of_bonding": 3, "is_polar": false, "nearest_neighbours_Å": {"Cu–Au": 2.79, "Pd–Au": 2.79}, "neighbours": {"Pd": "8 Au at 2.79 Å and 4 Cu at 2.80 Å [cuboctahedron]", "Cu": "8 Au at 2.79 Å and 4 Pd at 2.80 Å [cuboctahedron]", "Au": "4 Pd at 2.79 Å, 4 Cu at 2.79 Å and 4 Au at 2.80 Å [cuboctahedron]"}, "shortest_distances_of_other_pairs_Å": {"Pd–Pd": 3.94, "Cu–Cu": 3.94}, "lowest_mixture_of_other_formulas": [{"formula": "PdCu2Au", "space_group": "I4/mmm", "share_of_atoms": 0.5, "formation_energy_eV_per_atom": -0.14, "structure_is_from": "OQMD"}, {"formula": "PdAu3", "space_group": "P4/mmm", "share_of_atoms": 0.5, "formation_energy_eV_per_atom": -0.094, "structure_is_by_analogy": true}], "energy_above_that_mixture_meV_per_atom": 14}, "notes_on_the_results": {"notes": ["Learned potentials relaxed some other structures of this formula and put them higher, and DFT didn't calculate them, so one may still be lower. The nearest is in space group Fm-3m, and is estimated to lie about 50 meV per atom higher.", "The relaxed crystal is itself among the listed phases, one from Alexandria.", "No lower state came from starting with parallel spins."]}, "run_times": {"relaxation_and_ground_state": ["The learned potential PET-MAD, first guess at the structure, which DFT may not use (4 atoms): 17 s on 4 vCPUs (AMD EPYC).", "Our DFT code, r²SCAN single point, 4 runs (4 atoms): from 6 s (490 k-points, light settings) to 10 s (490 k-points, spin-polarised, light settings) on 4 vCPUs (AMD EPYC), summing to 31 s.", "Our DFT code, r²SCAN relaxation (4 atoms, 588 k-points, 5 steps): 10 s on 4 vCPUs (AMD EPYC).", "Our DFT code, r²SCAN relaxation (4 atoms, 3,380 k-points, 5 steps): 16 s on 16 vCPUs (AMD EPYC).", "Our DFT code, r²SCAN single point with band energies (4 atoms, 686 k-points, bands at 307 k-points): 15 s on 4 vCPUs (AMD EPYC).", "Our DFT code, r²SCAN single point with density of states (4 atoms, 2,304 k-points): 18 s on 4 vCPUs (AMD EPYC).", "Our DFT code, r²SCAN+SOC single point with density of states (4 atoms, 2,304 k-points): 18 s on 16 vCPUs (AMD EPYC).", "Together these used 15 vCPU-minutes."]}}